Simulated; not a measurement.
{"formula": "Ba3O2S", "space_group": "P-3m1", "property": "elastic stiffness", "method": {"name": "r²SCAN, from the stresses under strains of about 1% with the atoms relaxed, at 0 K", "program": "dft", "known_error": "In our tests of r²SCAN on semiconductors and insulators without moments, the bulk modulus was typically 6% from the measured one (167 crystals), and the shear modulus 4%, mostly too high (57)."}, "notes": ["The constants are the independent ones, in Voigt's notation, with x along a and y in the plane of a and b.", "The first three moduli are a polycrystal's, as Hill's means of Reuss's and Voigt's bounds, and they give the sound speeds and the Debye temperature. The hydrostatic bulk modulus is a single crystal's, in the limit of zero pressure. The minimum conductivity is Cahill's estimate of what vibrations alone would carry in the same solid fully disordered, at high temperature, and isn't the crystal's.", "An elastically stable crystal can still have unstable vibrations.", "The remaining notes are on the crystal's structure and ground state.", "The gap in r²SCAN is typically 20 to 30% too narrow, by our tests."], "values": {"bulk_modulus_GPa": 61.3, "shear_modulus_GPa": 29.7, "young_modulus_GPa": 76.8, "poisson_ratio": 0.29, "elastically_stable": true, "elastic_constants_GPa": {"C11": 96.0, "C12": 45.7, "C13": 42.6, "C33": 97.9, "C44": 36.5, "C14": 1.4}, "density_g_per_cm3": 5.33, "hydrostatic_bulk_modulus_GPa": 61.3, "bulk_modulus_bounds_GPa": [61.3, 61.3], "shear_modulus_bounds_GPa": [29.3, 30.2], "universal_anisotropy_index": 0.16, "bulk_over_shear_modulus": 2.06, "young_moduli_along_x_y_z_GPa": [67.8, 67.8, 72.3], "linear_compressibilities_along_x_y_z_per_TPa": [5.4, 5.4, 5.52], "longitudinal_sound_speed_km_per_s": 4.35, "transverse_sound_speed_km_per_s": 2.36, "mean_sound_speed_km_per_s": 2.64, "debye_temperature_K": 269, "minimum_lattice_thermal_conductivity_W_per_m_K": 0.6}, "structure": {"cell": {"a": 4.107, "c": 10.147}, "sites": [["Ba", "1a", 0, 0, 0], ["Ba", "2d", "1/3", "2/3", 0.3024], ["O", "2d", "1/3", "2/3", 0.8487], ["S", "1b", 0, 0, 0.5]], "relaxed_in": "r²SCAN", "starting_structure": "a calculated one from the Open Quantum Materials Database"}, "ground_state": {"method": "r²SCAN", "program": "dft", "energy_above_hull_meV_per_atom": 76, "magnetic_order": "none"}, "run_times": {"this_property": ["r²SCAN relaxation in a fixed cell for the elastic constants, 4 runs (6 atoms, 144 k-points): from 16 s (4 steps) to 18 s (5 steps) on 4 vCPUs (AMD EPYC), summing to 69 s."]}}